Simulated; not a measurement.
{"formula": "NiCu3", "space_group": "Cmmm", "property": "magnetic ground state among collinear orders", "method": {"name": "r²SCAN", "program": "dft", "known_error": "On metals of V to Ni other than oxides and halides in our tests, it told rightly whether a magnet has a net moment or is an antiferromagnet in 82 of 96, made strong magnets' net moments 14% too large on average, and gave moments to 13 of 22 that have no magnetic order. Its competing phases and elements may have used any of our builds. Put on one zero, their energies agreed within 0.13 meV per atom in nine of ten, but about one magnetic run in fifty ended in another state."}, "notes": ["The moments are spins alone, and a site's is that within a sphere whose radius is about 0.4 of its atom's shortest bond.", "Moments that are too large can reverse the polarisation's sign, as they do in iron.", "In our tests r²SCAN made most magnetic metals' net moments too large, a few by over half. A weak moment can be several times too large, and even a large one may not be real."], "caution": "Some of these results are doubtful; see the notes after them.", "structure": {"cell": {"a": 2.638, "b": 4.118, "c": 8.248}, "sites": [["Ni", "2a", 0, 0, 0], ["Cu", "2d", 0, 0, 0.5], ["Cu", "4l", 0, 0.5, 0.2471]], "relaxed_in": "r²SCAN", "starting_structure": "a calculated one from the Materials Project"}, "values": {"magnetic_order": "ferromagnetic", "kind_of_order_is_decided_in_this_method": false, "net_moment_μB_per_formula_unit": 0.33, "magnetisation_T": 0.087, "site_moments_μB": {"Ni": 0.4}, "spin_polarisation_at_fermi_level_percent": -21, "list_of_orders": [{"order": "spins opposed in all of the Ni–Ni pairs at 8.26 Å", "energy_meV_per_magnetic_atom": -1.7}, {"order": "parallel spins", "energy_meV_per_magnetic_atom": 0}, {"order": "no moments", "energy_meV_per_magnetic_atom": 8.4}]}, "ground_state": {"method": "r²SCAN", "program": "dft", "energy_above_hull_meV_per_atom": 61}, "notes_on_the_results": {"notes": ["By their coarse meshes of k-points, the list's energies can be several meV off.", "The polarisation is averaged over about 0.1 eV, and is negative since it favours the minority spin.", "Another structure of this formula, one built by analogy with a form of PdCu₃, in space group P4/mmm, lies 36 meV per atom below the crystal.", "The magnetic order is undecided, since the lowest states are too close to rank with confidence. One of them has opposed spins and no net moment, and the values are for another. DFT often gives a metal weak moments that the real one lacks, so this one's may not be real.", "This is the lowest state found from 12 collinear starts. The list's distances and energies, per Ni, are from rougher runs with fewer k-points, on the structure relaxed from parallel spins. With the two compared states relaxed and with the full k-points, the best other state lies 0.3 meV per Ni higher."]}}